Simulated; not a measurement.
{"formula": "LaFe12B6", "space_group": "R-3m", "property": "magnetocrystalline anisotropy and orbital moments", "method": {"name": "r²SCAN with spin–orbit coupling, in the projected form, by second variation, summed by tetrahedra, without the spins' canting", "program": "dft", "known_error": "On 20 ferromagnetic metals in our tests, given their measured structures and orders, it had the measured easy direction for 16 and the anisotropy constant within a factor of two for 10, but another order can reverse its sign. r²SCAN has no unique form for spins that can tilt. On 60 random magnets with small cells, in the DFT code but with smearing, older PAW data and coarser k-meshes, the spin–orbit part in its multicollinear form, which we trust less, differed from the projected form's by a median of 21%, and had the other sign for 6."}, "notes": ["The anisotropy is for 0 K, and includes the dipolar energy. We haven't tested the orbital moments against measurements.", "An element's sites are numbered as they come in the structure.", "The remaining notes are on the crystal's structure and ground state.", "r²SCAN puts the magnetic metals Cr, Fe and Co too low in energy beside many of their compounds, so one that has been made can seem unstable, most of all where that element is among its competing phases.", "r²SCAN can give a metal moments that are too large, or that the real one lacks, and can choose the wrong order."], "values": {"anisotropy_constant_MJ_per_m3": -0.89, "anisotropy_energy_meV_per_magnetic_atom": -0.094, "easy_plane_at_right_angles_to": "c", "direction_is_clear_of_the_k_point_error": true, "field_that_turns_it_out_of_the_plane_T": 1.5, "spin_magnetisation_T": 1.48, "orbital_moments_μB": {"spins along c": {"La": -0.012, "Fe1": 0.058, "Fe2": 0.054, "B": -0.002}, "spins along a": {"La": -0.019, "Fe1": 0.058, "Fe2": 0.06, "B": -0.003}}}, "structure": {"cell": {"a": 9.696, "c": 7.5}, "sites": [["La", "3a", 0, 0, 0], ["Fe", "18g", 0.3719, 0, 0.5], ["Fe", "18h", 0.0898, 0.9102, 0.3658], ["B", "18h", 0.1517, 0.8483, 0.6163]], "relaxed_in": "r²SCAN", "starting_structure": "a calculated one from the Materials Project"}, "ground_state": {"method": "r²SCAN", "program": "dft", "energy_above_hull_meV_per_atom": 78, "magnetic_order": "ferromagnetic"}, "notes_on_the_results": {"notes": ["Spin–orbit coupling is added to the collinear state by second variation. In r²SCAN the spin moments within atomic spheres are La −0.17, Fe1 1.99, Fe2 2.58, B −0.19 μB.", "The spins lie in the plane at right angles to c. Along c they cost 0.094 meV per magnetic atom more, so K = −0.89 MJ/m³, to within about 0.01 from the k-points and how they are summed.", "In meV per magnetic atom, the energy along a less that along c is made of −0.084 from spin–orbit coupling in second variation with smearing, −0.001 from removing the smearing and −0.009 from the dipolar fields between the atoms (without a sample's shape). Half the change in each element's spin–orbit energy is La −0.010, Fe −0.072, B +0.000. That splits what two elements cause together equally between them, and would add up to the first part if second order were exact.", "Orbital moments are means over a site's atoms, projected on orthogonalised (Löwdin) atomic orbitals, in second variation, and positive where parallel to the atom's spin.", "As a magnet it has no easy axis, and so no magnetic hardness.", "The dipolar part is summed over the spin density of the run without spin–orbit coupling. It leaves out each atom's field on itself, taking an atom to be all the points that lie nearest to it. With touching spheres as the atoms, it would be −0.010 meV per magnetic atom, in place of −0.009.", "In its projected form, r²SCAN sees the spin density only along the direction that is being tested, so a tilt of the spins away from that direction has no exchange field. Symmetry lets the spins cant when they lie along some of these directions. The projected form leaves out the energy of that canting, which can exceed the whole anisotropy, and reverse its sign.", "The finest k-mesh has 1,728 points. The directions' energies are summed on it by tetrahedra, which have no smearing but converge more slowly with the k-mesh. The density, the spin and orbital moments and the elements' shares have a Gaussian smearing of 0.1 eV. The PAW data and the cutoff, of 561 eV, are the defaults of the DFT code."]}, "run_times": {"this_property": ["r²SCAN single point (19 atoms, 6×6×6 k-mesh, spin-polarised): 44 s on 4 vCPUs (Intel Xeon).", "NumPy and SciPy, dipolar sum over the spin density: 12 s on 4 vCPUs (Intel Xeon).", "r²SCAN single point with force-theorem magnetic anisotropy, continued from the converged state (19 atoms, 6×6×6 k-mesh, 12×12×12 k-mesh for the non-self-consistent bands, spin-polarised): 9.5 min on 4 vCPUs (Intel Xeon).", "Together these used 42 vCPU-minutes."]}}